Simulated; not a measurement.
{"formula": "Ca2NiPt3Sb4", "space_group": "P-4m2", "property": "plasma frequency and Fermi velocity", "method": {"name": "r²SCAN", "program": "The DFT code and BoltzTraP2 26.3.1", "known_error": "In our tests on 28 metals, its plasma frequencies missed the measured ones by 13% in the median and were mostly too high, most of all in the magnets Fe and FeSn, at 1.7 and 2.6 times the measured."}, "notes": ["BoltzTraP2 interpolated the bands from 234 irreducible k-points. The sums over the Fermi surface are at 300 K, without spin–orbit coupling. The plasma frequency is Drude's, unscreened. All electrons are taken to have one mean free path λ, which isn't calculated. Correlations that make electrons heavier are left out."], "values": {"plasma_frequency_eV": 3.95, "rms_fermi_velocity_1e5_m_per_s": 5.37, "resistivity_times_mean_free_path_1e-16_ohm_m2": 18.5, "lowest_plasma_frequency_eV": 3.49, "highest_plasma_frequency_eV": 4.16, "resistivity_times_mean_free_path_along_best_axis_1e-16_ohm_m2": 16.2, "resistivity_times_mean_free_path_along_worst_axis_1e-16_ohm_m2": 25.8}, "structure": {"cell": {"a": 4.53, "c": 10.77}, "sites": [["Ca", "2g", 0, 0.5, 0.2299], ["Ni", "1a", 0, 0, 0], ["Pt", "1b", 0.5, 0.5, 0], ["Pt", "2g", 0, 0.5, 0.6342], ["Sb", "1c", 0.5, 0.5, 0.5], ["Sb", "1d", 0, 0, 0.5], ["Sb", "2g", 0, 0.5, 0.8754]], "relaxed_in": "r²SCAN", "starting_structure": "a calculated one from the Alexandria database"}, "ground_state": {"method": "r²SCAN", "program": "dft", "energy_above_hull_meV_per_atom": 112, "magnetic_order": "none"}, "notes_on_the_results": {"notes": ["The plasma frequency is 4.16 eV in the ab plane and 3.49 along c, with a root mean square of 3.95. On their own k-mesh, these sums have 0.46 states per eV and atom at the Fermi level.", "The resistivity times λ is 16.2 × 10⁻¹⁶ Ω m² in the ab plane and 25.8 along c, with a harmonic mean of 18.5."]}, "run_times": {"this_property": ["r²SCAN single point with band energies (10 atoms, 196 k-points, bands at 42 k-points): 34 s on 4 vCPUs (Intel Xeon).", "r²SCAN single point with band energies, 4 runs (10 atoms, 196 k-points): from 21 s (bands at 105 k-points) to 63 s (bands at 320 k-points) on 16 vCPUs (Intel Xeon), summing to 2.8 min.", "BoltzTraP2, band interpolation and Boltzmann transport, 3 runs (10 atoms, 5 bands): from 5 s (42 irreducible k-points) to 6 s (234 irreducible k-points) on 4 vCPUs (Intel Xeon), summing to 17 s.", "Together these used 47 vCPU-minutes."]}}